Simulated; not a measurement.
{"formula": "Au5In4", "space_group": "C2/m", "property": "optical response and colour of a metal", "method": {"name": "r²SCAN", "program": "dft", "known_error": "In our tests on 21 metals, its reflectance near 633 nm missed the measured one by 4 percentage points in the median, but by 19 to 28 in copper, TiN and AuAl₂, and in an earlier test by 38 in VN."}, "notes": ["The spectrum is that of independent particles, without local fields or spin–orbit coupling. The free electrons' damping isn't calculated, but taken as 0.1 eV. The transitions between bands are smeared by 0.1 eV, and their lifetimes, which would smooth peaks and dips, are left out.", "A reflectance is a flat surface's at normal incidence, and the colour is that of its mirror reflection in daylight. They and ε are means over polarisations. The film is free-standing and has that mean ε, and the sunlight is AM1.5G. The sphere is far smaller than the wavelength, and a value for a range is a mean over photon energy.", "r²SCAN puts the filled d bands of Au too high, so any transitions from them begin too low, in a true metal by some tenths of an eV.", "The lowest plasmon is taken as the first energy at which ε₁ rises through zero with an ε₂ under 2, or under 5 if that zero is sharp. The strongest peak of energy loss can lie far higher. Over 8 eV ε₁ often grazes zero, so the plasmon can be many eV wide, and another zero could have counted. Its energy hasn't been tested against measurement."], "caution": "The crystal's structure or ground state is in some doubt; see the notes after the results.", "values": {"unscreened_plasma_energy_of_free_electrons_eV": 6.89, "least_unscreened_plasma_energy_over_polarisations_eV": 6.39, "polarisation_of_plasmon_and_onset": "in the direction in which the crystal conducts best", "lowest_plasmon_eV": 9.78, "interband_onset_eV": null, "reflectance_percent": {"450 nm": 70, "550 nm": 74, "633 nm": 76, "650 nm": 76}, "permittivity_at_633_nm": {"ε1": -20, "ε2": 19}, "interband_ε2": {"0.5 eV": 107, "0.75 eV": 82, "1 eV": 46, "1.25 eV": 29, "1.5 eV": 26, "2 eV": 18, "3 eV": 9.6, "5 eV": 4.2}, "plasmonic_quality_−ε1/ε2_at_633_nm": 1.0, "colour_CIELAB": {"L*": 89, "a*": 0, "b*": 3, "C*": 3}, "sunlight_absorbed_by_an_opaque_piece_percent": 22, "daylight_through_a_10_nm_film_percent": 21, "width_of_hyperbolic_range_eV": 0.0, "absorption_of_a_small_sphere_in_water_um2_per_um3": {"400 to 700 nm": 12, "700 to 1350 nm": 2.5}, "mean_interband_ε2_from_800_to_2500_nm": 55}, "structure": {"cell": {"a": 12.14, "b": 8.463, "c": 3.761, "beta": 107.12}, "sites": [["Au", "2a", 0, 0, 0], ["Au", "4g", 0, 0.3396, 0], ["Au", "4i", 0.3174, 0, 0.3167], ["In", "8j", 0.1524, 0.1754, 0.6512]], "relaxed_in": "r²SCAN", "starting_structure": "a calculated one from the Alexandria database"}, "ground_state": {"method": "r²SCAN", "program": "dft", "energy_above_hull_meV_per_atom": 115, "magnetic_order": "none"}, "notes_on_the_results": {"notes": ["The free electrons' plasma energy is 6.89 eV (7.5 at 14° from c, 6.7 along b and 6.4 at 31° from a). The plasmon is given for light polarised in the direction in which the crystal conducts best. With the transitions between bands, the lowest plasmon lies at 9.78 eV, where that polarisation's ε₁ rises through zero and ε₂, with the free electrons' part, is 1.5.", "For light polarised in the direction in which the crystal conducts best, the ε₂ of the transitions between bands is already over 1 at 0.3 eV, the lowest energy that is looked at, so no onset is given. A clear window, in which it stays under 1 just above the plasmon, is looked for only where the plasmon lies under 5 eV.", "At 633 nm, depending on the polarisation, the reflectance runs from 73 to 79%, a contrast of 6 points.", "The absorption of a small sphere of it in water has no strong, clear peak between 0.5 and 5 eV, but rises to 122 μm² per μm³ by 5 eV. The sphere's plasmon needs ε₁ near −3.5 and a small ε₂.", "The remaining notes are on the crystal's structure and ground state.", "Started from a learned potential's guess instead, DFT relaxes the crystal into another form, with space group Cmmm and 21.36 Å³ per atom, which is 12 meV per atom lower, and which the energy above the hull doesn't count."]}, "run_times": {"this_property": ["r²SCAN single point with independent-particle optics (9 atoms, 324 k-points, 162-point k-mesh for the optics, 130 bands, k·p interpolation between the k-points): 3.6 min on 4 vCPUs (Intel Xeon)."]}}